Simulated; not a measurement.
{"formula": "LiCdWF8", "space_group": "I-4", "property": "magnetic ground state among collinear orders", "method": {"name": "r²SCAN+U (U = 3 eV on W)", "program": "dft", "known_error": "On oxides and halides with a U in our tests, it told rightly whether a magnet has a net moment or is an antiferromagnet in 158 of 184, missed measured ordered moments by 0.3 μB on average, and gave an order to 10 of 11 that really have none. Its competing phases and elements may have used any of our builds. Put on one zero, their energies agreed within 0.13 meV per atom in nine of ten, but about one magnetic run in fifty ended in another state."}, "notes": ["The moments are spins alone, and a site's is that within a sphere whose radius is about 0.4 of its atom's shortest bond. That holds only a third to three quarters of a 4d or 5d ion's spin.", "The values with spin–orbit coupling rest on a further run, with no atom moved and the spins started along c. All the others leave it out.", "The gap in r²SCAN+U may be too narrow, but a U on Mo or W can also open a gap in a crystal that is really a metal.", "The magnetic orders were compared without spin–orbit coupling, which is strong on W, and can change which is lowest.", "A U can give moments to a compound with one d electron that really has none, as it does the metal SrVO₃, and VO₂, whose ions really pair."], "caution": "Some of these results are doubtful; see the notes after them.", "structure": {"cell": {"a": 5.069, "c": 10.22}, "sites": [["Li", "2a", 0, 0, 0], ["Cd", "2c", 0, 0.5, 0.25], ["W", "2b", 0, 0, 0.5], ["F", "8g", 0.1416, 0.1922, 0.652], ["F", "8g", 0.189, 0.7144, 0.0698]], "relaxed_in": "r²SCAN+U (U = 3 eV on W)", "starting_structure": "a calculated one, made by putting other elements into a structure from the Materials Project or the Crystallography Open Database and relaxing it with the learned potential PET-OMat"}, "values": {"magnetic_order": "ferromagnetic", "kind_of_order_is_decided_in_this_method": false, "net_moment_μB_per_formula_unit": 1.0, "magnetisation_T": 0.089, "site_moments_μB": {"W": 0.5}, "with_spin_orbit": {"sizes_of_spin_moments_μB": {"W": 0.5}, "net_spin_moment_μB_per_formula_unit": 0.99}, "without_it_on_the_same_k_points": {"sizes_of_spin_moments_μB": {"W": 0.5}, "net_spin_moment_μB_per_formula_unit": 1.0}, "list_of_orders": [{"order": "spins opposed in all of the W–W pairs at 5.07 Å and half at 6.24 Å", "energy_meV_per_magnetic_atom": -0.3}, {"order": "spins opposed in none of the W–W pairs at 5.07 Å and all at 6.24 Å", "energy_meV_per_magnetic_atom": -0.2}, {"order": "spins opposed in half of the W–W pairs at 5.07 Å and half at 6.24 Å", "energy_meV_per_magnetic_atom": -0.2}, {"order": "parallel spins", "energy_meV_per_magnetic_atom": 0}]}, "ground_state": {"method": "r²SCAN+U", "program": "dft", "energy_above_hull_meV_per_atom": 19}, "notes_on_the_results": {"notes": ["By their coarse meshes of k-points, the list's energies can be several meV off.", "The lowest orders that were compared lie within 1 meV per magnetic atom of each other, so in this method the crystal would order only below about 10 K, if at all, unless other pairs of spins couple more strongly.", "The magnetic order is undecided, since the lowest states are too close to rank with confidence. One of them has opposed spins and no net moment, and the values are for another.", "No state is clearly lower than this one, of those found from five collinear starts. The list's distances and energies, per W, are from rougher runs with fewer k-points, on the structure relaxed from parallel spins. With the full k-points, and relaxed only where that promised a gain, the best other state lies 0.3 meV per W lower. That is so slight that parallel spins are shown by convention. The gap depends on the order: in r²SCAN+U and on the same k-points, another state, with opposed spins and no net moment, has a gap that is 0.12 eV wider. The list leaves out the state without moments, which lies at +961.", "The electrons with a U may settle in several states, and this is the lowest that a search found in this cell."]}}